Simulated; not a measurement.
{"formula": "ZrCuZn", "space_group": "P6_3/mmc", "property": "orbital make-up of the electronic states", "method": {"name": "r²SCAN, with Löwdin's projections of the states", "program": "our DFT code", "known_error": "In our tests on 61 crystals, our DFT code and VASP agreed within 0.05 eV on a centre and 1 point on a share nine times in ten, but another choice of orbitals often changes a share by 10 to 60% of itself, and typically moves a centre by 0.1 eV, or by 0.3 for an early metal's d and 0.7 for a metal's p."}, "notes": ["Our DFT code projects the states on free atoms' orbitals, made orthogonal by Löwdin's method, and our own script averages over energy, so counts and shares are approximate.", "A shell's centre is the mean energy of the middle 80% of its filled states, over all its element's atoms, and its marks are the means around their 10% and 90% points. Its count includes its share of the bonds, so a formally empty shell has one too.", "In our tests against measurement (in arXiv:1505.05245 and arXiv:2007.11150), r²SCAN put the d states of Zn and Cd 1.6 to 3.2 eV too high.", "Energies are from the Fermi level, and states are counted down to −12 eV, or −17 for Zr 4d and Zn 3d. A shell may have gaps between its marks, so its centre is a mean and needn't be a level. Weight in a distant band can pull a mark far out, and the centre too.", "Densities of states are of both spins, and are converged to about 5%, except beside narrow peaks and in dips. Those at the Fermi level are averaged over about 0.1 eV, so beside a steep edge they take in its tail.", "The rest of the states lies in shells that aren't named, such as most elements' outer s, or in no orbital, as between the atoms. Most metals' empty p shells aren't projected on, so their neighbours' counts and shares take in part of that weight."], "caution": "The crystal's structure or ground state is in some doubt; see the notes after the results.", "values": {"filled_shells": {"Zr 4d": {"electrons_per_atom": 3.5, "centre_eV": -2.09, "lower_mark_eV": -5.3, "upper_mark_eV": -0.3}, "Cu 3d": {"electrons_per_atom": 9.7, "centre_eV": -3.36, "lower_mark_eV": -4.0, "upper_mark_eV": -2.7}, "Zn 3d": {"electrons_per_atom": 9.9, "centre_eV": -7.43, "lower_mark_eV": -7.6, "upper_mark_eV": -7.2}}, "states_at_the_fermi_level_per_eV_per_atom": 0.54, "mean_states_per_eV_per_atom_in_ranges_from_the_fermi_level": {"−1.5 to 0 eV": 0.62, "−0.3 to 0 eV": 0.58, "0 to 0.3 eV": 0.5, "0 to 1.5 eV": 0.51}, "shares_at_the_fermi_level_percent": {"Zr 4d": 61, "Cu 3d": 7, "Zn 3d": 1, "the rest": 31}, "states_at_the_fermi_level_per_eV_per_atom_of_its_element": {"Zr 4d": 0.98, "Cu 3d": 0.12, "Zn 3d": 0.015}}, "structure": {"cell": {"a": 4.382, "c": 5.704}, "sites": [["Zr", "2a", 0, 0, 0], ["Cu", "2c", "1/3", "2/3", 0.25], ["Zn", "2d", "1/3", "2/3", 0.75]], "relaxed_in": "r²SCAN", "starting_structure": "a calculated one from the Alexandria database"}, "ground_state": {"method": "r²SCAN", "program": "our DFT code", "energy_above_hull_meV_per_atom": 41, "magnetic_order": "none"}, "notes_on_the_results": {"notes": ["Within 1.5 eV of the Fermi level the density of states, per eV and atom and averaged over about 0.1 eV, is highest (0.87) at −1.10 eV. It stays above half of that from −1.68 to −0.63 eV, which reaches beyond those 1.5 eV. Within 1.5 eV of the Fermi level it is lowest (0.28) at +1.30 eV.", "The remaining notes are on the crystal's structure and ground state.", "Another structure of this formula, one from Alexandria in space group P-62m, lies 37 meV per atom below the crystal."]}, "run_times": {"this_property": ["Our DFT code, r²SCAN single point with density of states (6 atoms, 486 k-points, 3,468-point k-mesh for the density of states): 33 s on 4 vCPUs (Intel Xeon)."]}}